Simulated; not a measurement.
{"formula": "C8H8Cl3N3O4S2", "space_group": "P-1", "property": "effective masses", "method": {"name": "r²SCAN+rVV10 without spin–orbit coupling or phonons, as the bare bands' conductivity masses, averaged over each edge's carriers at 300 K", "program": "The DFT code and BoltzTraP2 26.3.1"}, "notes": ["A carrier's mass is the harmonic mean over directions.", "The distance to the next band is the least at one k-point, among the states within 0.1 eV of the edge.", "A density-of-states mass gives the effective density of states at 300 K, and can lie under the conductivity mass where a band isn't parabolic.", "Values are capped at 50 mₑ. A heavier mass is only rough, and the interpolation's noise can make it far too light.", "Coordinates of k are in the reciprocal axes of the conventional cell.", "The remaining notes are on the crystal's structure and ground state.", "In a crystal of molecules, the gap in r²SCAN+rVV10 was typically 35 to 45% narrower than by G₀W₀ in our tests."], "structure": {"cell": {"a": 8.277, "b": 8.798, "c": 9.506, "alpha": 91.94, "beta": 105.48, "gamma": 96.95}, "sites": [["C", "2i", 0.0072, 0.1778, 0.1221], ["C", "2i", 0.1487, 0.7559, 0.8593], ["C", "2i", 0.1766, 0.9837, 0.2446], ["C", "2i", 0.183, 0.8436, 0.3118], ["C", "2i", 0.3279, 0.056, 0.2201], ["C", "2i", 0.3319, 0.7806, 0.3505], ["C", "2i", 0.4787, 0.9961, 0.2676], ["C", "2i", 0.4837, 0.8572, 0.3323], ["H", "2i", 0.016, 0.8514, 0.9951], ["H", "2i", 0.0696, 0.0098, 0.7617], ["H", "2i", 0.0687, 0.7834, 0.3292], ["H", "2i", 0.1864, 0.327, 0.2739], ["H", "2i", 0.2571, 0.8458, 0.8881], ["H", "2i", 0.3237, 0.3294, 0.8294], ["H", "2i", 0.3995, 0.4564, 0.7212], ["H", "2i", 0.4049, 0.9409, 0.7429], ["O", "2i", 0.1967, 0.0948, 0.6375], ["O", "2i", 0.2794, 0.1879, 0.9759], ["O", "2i", 0.3015, 0.272, 0.4736], ["O", "2i", 0.4701, 0.3338, 0.1973], ["N", "2i", 0.0286, 0.0429, 0.2049], ["N", "2i", 0.1574, 0.2919, 0.1652], ["N", "2i", 0.3221, 0.359, 0.7263], ["S", "2i", 0.3219, 0.2265, 0.1318], ["S", "2i", 0.3206, 0.2153, 0.6163], ["Cl", "2i", 0.1194, 0.689, 0.6748], ["Cl", "2i", 0.1967, 0.6091, 0.9808], ["Cl", "2i", 0.3253, 0.6008, 0.4165]], "relaxed_in": "r²SCAN+rVV10", "starting_structure": "a measured one from the Crystallography Open Database"}, "values": {"electron_mass_mₑ": 15, "electron_masses_by_direction_mₑ": {"at 7° from [101]": 6.0, "at 7° from the normal to the ac plane": 36, "at 10° from [10−1]": "over 50"}, "electron_density_of_states_mass_mₑ": 13, "effective_density_of_conduction_states_at_300_K_per_cm3": 1.2e+21, "conduction_bottom_at": "near k = (0.2, 0.28, 0.38)", "distance_to_the_next_conduction_band_eV": 0.0, "hole_mass_mₑ": 20, "hole_masses_by_direction_mₑ": {"at 23° from [1−10]": 10, "at 19° from the normal to the ab plane": 26, "at 12° from [110]": "over 50"}, "hole_density_of_states_mass_mₑ": 9.8, "effective_density_of_valence_states_at_300_K_per_cm3": 7.7e+20, "valence_top_at": "Γ", "distance_to_the_next_valence_band_eV": 0.02}, "ground_state": {"method": "r²SCAN+rVV10", "program": "dft", "energy_above_hull_meV_per_atom": 288, "magnetic_order": "none"}, "notes_on_the_results": {"notes": ["Electrons, whose edge lies at a point near k = (0.2, 0.28, 0.38): 6.02 mₑ at 7° from [101], 35.6 at 7° from the normal to the ac plane and 130 at 10° from [10−1], with a harmonic mean of 14.9. Their density-of-states mass, with all bands and valleys, is 13.2 mₑ. At the edge's own wavevector, the next band lies 0.14 eV higher. Among the states within 0.1 eV of the edge, that vertical distance falls to zero.", "Holes, whose edge lies at Γ: 10.1 mₑ at 23° from [1−10], 25.8 at 19° from the normal to the ab plane and 75 at 12° from [110], with a harmonic mean of 19.8. Their density-of-states mass, with all bands and valleys, is 9.79 mₑ. At the edge's own wavevector, the next band lies 0.12 eV lower. Among the states within 0.1 eV of the edge, that vertical distance falls to about 0.02 eV."], "on_the_method": {"known_error": "We have no test on crystals of molecules or on bands as narrow as its electrons' and holes', whose masses depend strongly on the functional, and whose real carriers often hop as small polarons."}}, "run_times": {"this_property": ["r²SCAN+rVV10 single point with band energies, 6 runs (56 atoms, 18 k-points): from 14 s (bands at 50 k-points) to 64 s (bands at 320 k-points) on 16 vCPUs, summing to 3.8 min.", "BoltzTraP2, band interpolation and Boltzmann transport (56 atoms, 6 bands, 485 irreducible k-points): 4 s on 4 vCPUs (AMD EPYC).", "Together these used 62 vCPU-minutes."]}}